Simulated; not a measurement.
{"formula": "Li2CaRhF8", "space_group": "Cmmm", "property": "relaxed structure and formation energy", "method": {"name": "r²SCAN", "program": "dft", "known_error": "On oxides and halides in our tests, it missed measured formation enthalpies by 0.07 eV per atom and volumes by 1% on average. Its competing phases and elements may have used any of our builds. Put on one zero, their energies agreed within 0.13 meV per atom in nine of ten, but about one magnetic run in fifty ended in another state."}, "notes": ["A learned potential took the relaxation's first steps, and DFT finished it. No distortion of lower symmetry was looked for, except any that an order of spins or orbitals brings, so the crystal may be unstable against one.", "The hull is built from a list of measured and predicted phases of these elements, in the same method. Most of those were relaxed by a learned potential and then loosely by DFT, which in a few left the potential's cell as it was.", "In our tests the cohesive energies of 22 transition metals missed by 0.4 eV per atom on average, and a compound carries its elements' errors in proportion.", "A label such as F1 counts that element's sites, in the structure's order.", "The formation energy is relative to bcc Li, fcc Ca, fcc Rh and F₂ molecules.", "Our list of phases has no other structure of this formula, so none was compared.", "Its gap is called direct or indirect in the zone of the magnetic cell, which is twice as large as the crystal's primitive cell and folds its bands.", "The calculation leaves out spin–orbit coupling, which is strong on Rh, and can change or remove the moments, and with them the order and any gap.", "r²SCAN can choose the wrong magnetic order, or give one to a crystal that really has none."], "caution": "Some of these results are doubtful; see the notes after them.", "values": {"formation_energy_eV_per_atom": -2.804, "energy_above_hull_meV_per_atom": 76, "cohesive_energy_eV_per_atom": 4.28, "band_gap_eV": 0.5, "gap_is_direct": false, "least_direct_gap_eV": 0.52, "density_g_per_cm3": 3.49, "volume_Å3_per_atom": 12.25, "magnetic_order": "antiferromagnetic", "kind_of_order_is_decided_in_this_method": false, "net_moment_μB_per_formula_unit": 0.0, "dimensions_of_bonding": 3, "is_polar": false, "nearest_neighbours_Å": {"Rh–F": 1.88, "Li–F": 1.9, "Ca–F": 2.16}, "neighbours": {"Li": "6 F (2 at 1.90, 2 at 1.97 and 2 at 2.45 Å) [LiF₆ octahedron, uneven bonds, angles 78 to 100°]", "Ca": "6 F (2 at 2.16 and 4 at 2.31 Å) [CaF₆ octahedron, angles 69 to 111°]", "Rh": "6 F (2 at 1.88 and 4 at 1.94 Å) [RhF₆ octahedron, angles 85 to 95°]", "F1": "2 Li at 1.90 Å (97° apart) and 1 Ca at 2.16 Å", "F2": "1 Rh at 1.88 Å and 2 Li at 2.45 Å", "F3": "1 Rh at 1.94 Å, 1 Li at 1.97 Å and 1 Ca at 2.31 Å"}, "shortest_distances_of_other_pairs_Å": {"Li–Li": 2.86, "Ca–Rh": 3.34, "Li–Ca": 3.52, "Li–Rh": 3.74}, "lowest_mixture_of_other_formulas": [{"formula": "Li2RhF6", "space_group": "P4_2/mnm", "share_of_atoms": 0.75, "formation_energy_eV_per_atom": -2.425, "structure_is_from": "the Materials Project"}, {"formula": "CaF2", "space_group": "Fm-3m", "share_of_atoms": 0.25, "formation_energy_eV_per_atom": -4.245, "structure_is_from": "the Materials Project"}], "energy_above_that_mixture_meV_per_atom": 76}, "structure": {"cell": {"a": 6.438, "b": 6.843, "c": 6.671}, "sites": [["Li", "4k", 0, 0, 0.2142], ["Ca", "2b", 0.5, 0, 0], ["Rh", "2c", 0.5, 0, 0.5], ["F", "4i", 0, 0.1837, 0], ["F", "4j", 0, 0.2246, 0.5], ["F", "8o", 0.2966, 0, 0.2854]], "relaxed_in": "r²SCAN", "before_relaxation": {"source": "a calculated one from the Alexandria database", "space_group": "Cmmm", "cell": {"a": 6.62, "b": 6.952, "c": 6.751}, "sites": [["Li", "4k", 0, 0, 0.2163], ["Ca", "2b", 0.5, 0, 0], ["Rh", "2c", 0.5, 0, 0.5], ["F", "4i", 0, 0.1855, 0], ["F", "4j", 0, 0.2238, 0.5], ["F", "8o", 0.2982, 0, 0.2845]]}}, "notes_on_the_results": {"notes": ["The lowest orders that were compared lie within 1 meV per magnetic atom of each other, so in this method the crystal would order only below about 10 K, if at all, unless other pairs of spins couple more strongly.", "Through its 6 F, Li shares edges with 2 Li, and corners with 4 Ca and 4 Rh. Through its 6 F, Ca shares edges with 2 Rh, and corners with 8 Li. Through its 6 F, Rh shares edges with 2 Ca, and corners with 8 Li.", "The magnetic order is undecided, since the lowest states are too close to rank with confidence.", "The gap depends on the order: in r²SCAN and on the same k-points, another state, with a net moment of 1.0 μB per formula unit, has a gap that is 0.12 eV narrower.", "Without a U, the gap in r²SCAN of a compound with moments on an open d shell can be several times too narrow."]}, "run_times": {"relaxation_and_ground_state": ["The learned potential PET-MAD, first guess at the structure, which DFT may not use (12 atoms): 11 s on 4 vCPUs (AMD EPYC).", "r²SCAN single point, 7 runs (12 atoms): from 4 s (144 k-points, light settings) to 11 s (72 k-points, spin-polarised) on 4 vCPUs, summing to 46 s.", "r²SCAN single point, 6 runs (24 atoms, spin-polarised): from 4 s (72 k-points, light settings) to 8 s (128 k-points) on 16 vCPUs (AMD EPYC), summing to 35 s.", "r²SCAN relaxation (12 atoms, 144 k-points, spin-polarised, 5 steps): 8 s on 16 vCPUs (AMD EPYC).", "r²SCAN single point with band energies, 2 runs (24 atoms, 128 k-points, spin-polarised): 11 s (bands at 18 k-points) and 16 s (bands at 95 k-points) on 16 vCPUs (AMD EPYC).", "Together these used 22 vCPU-minutes."]}}